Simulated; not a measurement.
{"formula": "C16H17N3O4", "space_group": "P-1", "property": "effective masses", "method": {"name": "r²SCAN+rVV10 without spin–orbit coupling or phonons, as the bare bands' conductivity masses, averaged over each edge's carriers at 300 K", "program": "The DFT code and BoltzTraP2 26.3.1", "known_error": "We have no test on crystals of molecules or on bands as narrow as its electrons', whose masses depend strongly on the functional, and whose real carriers often hop as small polarons."}, "notes": ["A carrier's mass is the harmonic mean over directions.", "The distance to the next band is the least at one k-point, among the states within 0.1 eV of the edge.", "Values are capped at 50 mₑ. A heavier mass is only rough, and the interpolation's noise can make it far too light.", "Coordinates of k are in the reciprocal axes of the conventional cell."], "caution": "The crystal's structure or ground state is in some doubt; see the notes after the results.", "structure": {"cell": {"a": 6.433, "b": 10.534, "c": 11.297, "alpha": 75.4, "beta": 85.52, "gamma": 75.97}, "sites": [["C", "2i", 0.0132, 0.2473, 0.4899], ["C", "2i", 0.0337, 0.4007, 0.1616], ["C", "2i", 0.0885, 0.3145, 0.5696], ["C", "2i", 0.0944, 0.0823, 0.3674], ["C", "2i", 0.0974, 0.746, 0.9798], ["C", "2i", 0.1161, 0.2192, 0.0563], ["C", "2i", 0.1223, 0.8887, 0.6577], ["C", "2i", 0.1196, 0.4701, 0.2389], ["C", "2i", 0.1609, 0.1511, 0.4412], ["C", "2i", 0.1796, 0.5669, 0.874], ["C", "2i", 0.1792, 0.2948, 0.1254], ["C", "2i", 0.2042, 0.7223, 0.5407], ["C", "2i", 0.2434, 0.6402, 0.9453], ["C", "2i", 0.2708, 0.0999, 0.0268], ["C", "2i", 0.2718, 0.7893, 0.6151], ["C", "2i", 0.4533, 0.7391, 0.2387], ["H", "2i", 0.1481, 0.8037, 0.0347], ["H", "2i", 0.1904, 0.4396, 0.7034], ["H", "2i", 0.2068, 0.0062, 0.3312], ["H", "2i", 0.2611, 0.3009, 0.5771], ["H", "2i", 0.2489, 0.0908, 0.9347], ["H", "2i", 0.246, 0.0073, 0.0907], ["H", "2i", 0.2968, 0.4858, 0.8474], ["H", "2i", 0.329, 0.1282, 0.4634], ["H", "2i", 0.3172, 0.6453, 0.5057], ["H", "2i", 0.3432, 0.2694, 0.1556], ["H", "2i", 0.2863, 0.7812, 0.2609], ["H", "2i", 0.4087, 0.6144, 0.9734], ["H", "2i", 0.4356, 0.1047, 0.0366], ["H", "2i", 0.4368, 0.7637, 0.643], ["H", "2i", 0.4653, 0.7331, 0.1428], ["H", "2i", 0.4484, 0.1933, 0.7508], ["H", "2i", 0.4363, 0.5525, 0.3098], ["O", "2i", 0.0635, 0.0492, 0.7701], ["O", "2i", 0.3143, 0.4524, 0.2514], ["O", "2i", 0.3919, 0.9519, 0.7352], ["O", "2i", 0.469, 0.3896, 0.6815], ["N", "2i", 0.0266, 0.4481, 0.7019], ["N", "2i", 0.0491, 0.6122, 0.3716], ["N", "2i", 0.197, 0.9674, 0.7265]], "relaxed_in": "r²SCAN+rVV10", "starting_structure": "a measured one from the Crystallography Open Database"}, "values": {"electron_mass_mₑ": 8.4, "electron_masses_by_direction_mₑ": {"at 9° from b": 3.2, "at 10° from the normal to the bc plane": 36, "at 4° from the normal to the ab plane": "over 50"}, "electron_density_of_states_mass_mₑ": 9.6, "effective_density_of_conduction_states_at_300_K_per_cm3": 7.5e+20, "conduction_bottom_at": "near k = (0.28, 0.59, −0.03)", "distance_to_the_next_conduction_band_eV": 0.02, "hole_mass_mₑ": 2.1, "hole_masses_by_direction_mₑ": {"at 12° from b": 0.79, "at 12° from the normal to the ab plane": 6.5, "normal to the bc plane": "over 50"}, "hole_density_of_states_mass_mₑ": 5.1, "effective_density_of_valence_states_at_300_K_per_cm3": 2.9e+20, "valence_top_at": "zone-boundary point k = (0.5, 0.5, 0)", "distance_to_the_next_valence_band_eV": 0.19}, "ground_state": {"method": "r²SCAN+rVV10", "program": "dft", "energy_above_hull_meV_per_atom": 289, "magnetic_order": "none"}, "notes_on_the_results": {"notes": ["The conduction band comes within 0.02 eV of its bottom at the zone-boundary point k = (0.5, 0.5, 0) too.", "Electrons, whose edge lies at a point near k = (0.28, 0.59, −0.03): 3.18 mₑ at 9° from b, 36.5 at 10° from the normal to the bc plane and 66 at 4° from the normal to the ab plane, with a harmonic mean of 8.41. Their band comes within 0.02 eV of that edge at the zone-boundary point k = (0.5, 0.5, 0), where the gap counts as direct. Their density-of-states mass, with all bands and valleys, is 9.60 mₑ. At the edge's own wavevector, the next band lies 0.19 eV higher. Among the states within 0.1 eV of the edge, that vertical distance falls to about 0.02 eV.", "Holes, whose edge lies at the zone-boundary point k = (0.5, 0.5, 0): 0.79 mₑ at 12° from b, 6.51 at 12° from the normal to the ab plane and 450 normal to the bc plane, with a harmonic mean of 2.11. Their density-of-states mass, with all bands and valleys, is 5.09 mₑ. At the edge's own wavevector, the next band lies 0.30 eV lower. Among the states within 0.1 eV of the edge, that vertical distance falls to about 0.19 eV.", "The remaining notes are on the crystal's structure and ground state.", "Its volume ends 9% smaller than in the measured structure from which it began. The calculation leaves out thermal and zero-point expansion.", "In our tests on crystals of molecules, so narrow a gap in r²SCAN+rVV10 was typically 25 to 40% narrower than HSE06's, which may itself be too narrow."]}, "run_times": {"this_property": ["r²SCAN+rVV10 single point with band energies, 6 runs (80 atoms, 16 k-points): from 16 s (bands at 1 k-point) to 2.1 min (bands at 267 k-points) on 16 vCPUs, summing to 6.4 min.", "BoltzTraP2, band interpolation and Boltzmann transport (80 atoms, 5 bands, 562 irreducible k-points): 5 s on 4 vCPUs (AMD EPYC).", "Together these used 1.7 vCPU-hours."]}}